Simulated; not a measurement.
{"formula": "NaCu4Sb2", "space_group": "R-3m", "property": "relaxed structure and formation energy", "method": {"name": "r²SCAN", "program": "dft", "known_error": "On compounds other than oxides and halides in our tests, it missed measured formation enthalpies by 0.06 eV per atom and volumes by 1.6% on average. Its competing phases and elements may have used one too. Put on one zero, their energies agreed within 0.13 meV per atom in nine of ten, but about one magnetic run in fifty ended in another state."}, "notes": ["A learned potential took the relaxation's first steps, and DFT finished it. No distortion of lower symmetry was looked for, except any that an order of spins or orbitals brings, so the crystal may be unstable against one.", "The values with spin–orbit coupling rest on a further run, with no atom moved. All the others leave it out.", "The hull is built from a list of measured and predicted phases of these elements, in the same method. Most of those were relaxed by a learned potential and then loosely by DFT, which in a few left the potential's cell as it was.", "In our tests the cohesive energies of 22 transition metals missed by 0.4 eV per atom on average, and a compound carries its elements' errors in proportion.", "The states at the Fermi level are averaged over about 0.1 eV.", "A label such as Cu1 counts that element's sites, in the structure's order.", "The formation energy is relative to bcc Na, fcc Cu and rhombohedral Sb.", "Our list of phases has no other structure of this formula, so none was compared."], "values": {"formation_energy_eV_per_atom": -0.124, "energy_above_hull_meV_per_atom": 10, "cohesive_energy_eV_per_atom": 3.23, "band_gap_eV": 0.0, "states_at_fermi_level_per_eV_per_atom": 0.24, "unenhanced_sommerfeld_coefficient_mJ_per_K2_per_mol_of_atoms": 0.56, "density_g_per_cm3": 6.55, "volume_Å3_per_atom": 18.85, "magnetic_order": "none", "formation_energy_with_spin_orbit_eV_per_atom": -0.123, "band_gap_with_spin_orbit_eV": 0.0, "states_at_fermi_level_with_spin_orbit_per_eV_per_atom": 0.24, "dimensions_of_bonding": 3, "is_polar": false, "nearest_neighbours_Å": {"Cu–Cu": 2.52, "Cu–Sb": 2.58, "Na–Sb": 3.27}, "neighbours": {"Na": "6 Sb at 3.27 Å and 2 Cu at 3.64 Å", "Cu1": "6 Cu (3 at 2.53 and 3 at 2.73 Å), 4 Sb (1 at 2.67 and 3 at 2.86 Å) and 1 Na at 3.64 Å [3 more Cu at 3.07 Å]", "Cu2": "4 Cu (1 at 2.52 and 3 at 2.53 Å) and 3 Sb at 2.58 Å", "Sb": "7 Cu (3 at 2.58, 1 at 2.67 and 3 at 2.86 Å) and 3 Na at 3.27 Å"}, "lowest_mixture_of_other_formulas": [{"formula": "NaCu2Sb2", "space_group": "C2/m", "share_of_atoms": 0.714, "formation_energy_eV_per_atom": -0.189, "structure_is_by_analogy": true}, {"formula": "Cu", "share_of_atoms": 0.286}], "energy_above_that_mixture_meV_per_atom": 10}, "structure": {"cell": {"a": 4.239, "c": 25.432}, "sites": [["Na", "3a", 0, 0, 0], ["Cu", "6c", 0, 0, 0.1431], ["Cu", "6c", 0, 0, 0.4505], ["Sb", "6c", 0, 0, 0.2481]], "relaxed_in": "r²SCAN", "before_relaxation": {"source": "a calculated one from the Materials Project", "space_group": "R-3m", "cell": {"a": 4.238, "c": 25.298}, "sites": [["Na", "3a", 0, 0, 0], ["Cu", "6c", 0, 0, 0.1433], ["Cu", "6c", 0, 0, 0.4502], ["Sb", "6c", 0, 0, 0.2487]]}}, "notes_on_the_results": {"notes": ["The relaxed crystal is itself among the listed phases, one from the Materials Project, and the Materials Project or the COD lists a sample in its space group.", "No lower state came from starting with parallel spins."]}, "run_times": {"relaxation_and_ground_state": ["r²SCAN single point, 5 runs (7 atoms): from 9 s (81 k-points, spin-polarised) to 14 s (338 k-points, spin-polarised, light settings) on 4 vCPUs (AMD EPYC), summing to 56 s.", "r²SCAN relaxation (7 atoms, 338 k-points, 5 steps): 19 s on 4 vCPUs (AMD EPYC).", "r²SCAN single point with band energies (7 atoms, 392 k-points, bands at 180 k-points): 16 s on 4 vCPUs (AMD EPYC).", "r²SCAN single point with density of states (7 atoms, 196 k-points, 1,568-point k-mesh for the density of states): 18 s on 4 vCPUs (AMD EPYC).", "r²SCAN+SOC single point with density of states (7 atoms, 196 k-points, 1,568-point k-mesh for the density of states): 21 s on 16 vCPUs (AMD EPYC).", "Together these used 13 vCPU-minutes."]}}